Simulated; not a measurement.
{"formula": "Ni6GaSi", "space_group": "P4/mmm", "property": "Bader charges", "method": {"name": "r²SCAN, with Bader's analysis of the density", "program": "our DFT code", "known_error": "In our tests on over 100 crystals, our DFT code's and VASP's mean charges of an element differed by 0.01 e in the median, and by about 0.3 e at most, in perchlorates, where our DFT code's match a calculation with all the electrons."}, "notes": ["A Bader charge is not an oxidation state: in a salt it's usually smaller, and in an alloy it also counts how the atoms share the space.", "Our own script averages the atoms' charges, and gives any maximum of the density on a bond between two like atoms of a non-metal or metalloid to those atoms.", "Electrons between the atoms, as in an electride, count as an atom's unless the density has a maximum there."], "caution": "The crystal's structure or ground state is in some doubt; see the notes after the results.", "values": {"mean_charges_e": {"Ni": -0.15, "Ga": 0.46, "Si": 0.47}, "mean_basin_volumes_Å3": {"Ni": 10.7, "Ga": 10.9, "Si": 10.7}}, "structure": {"cell": {"a": 3.503, "c": 7.001}, "sites": [["Ni", "1a", 0, 0, 0], ["Ni", "1b", 0, 0, 0.5], ["Ni", "4i", 0, 0.5, 0.2582], ["Ga", "1c", 0.5, 0.5, 0], ["Si", "1d", 0.5, 0.5, 0.5]], "relaxed_in": "r²SCAN", "starting_structure": "a calculated one from the Materials Project"}, "ground_state": {"method": "r²SCAN", "program": "our DFT code", "energy_above_hull_meV_per_atom": 0, "magnetic_order": "ferromagnetic"}, "notes_on_the_results": {"notes": ["The remaining notes are on the crystal's structure and ground state.", "DFT often gives a metal weak moments that the real one lacks, so this one's may not be real."]}, "run_times": {"this_property": ["Our DFT code, r²SCAN single point with Bader charges (8 atoms, 980 k-points, spin-polarised): 80 s on 4 vCPUs (AMD EPYC)."]}}